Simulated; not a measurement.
{"formula": "BaCaZnS3", "space_group": "Cmcm", "property": "effective masses", "method": {"name": "r²SCAN without spin–orbit coupling or phonons, as the bare bands' conductivity masses, averaged over each edge's carriers at 300 K", "program": "The DFT code and BoltzTraP2 26.3.1", "known_error": "In our tests against HSE06 with spin–orbit coupling, r²SCAN's mean masses were 8% off for the electrons of 12 semiconductors and 13% off for the holes of nine, which were mostly too light."}, "notes": ["A carrier's mass is the harmonic mean over directions.", "The distance to the next band is the least at one k-point, among the states within 0.1 eV of the edge.", "Coordinates of k are in the reciprocal axes of the conventional cell.", "The remaining notes are on the crystal's structure and ground state.", "The gap in r²SCAN is typically 20 to 30% too narrow, by our tests."], "structure": {"cell": {"a": 4.081, "b": 13.657, "c": 10.604}, "sites": [["Ba", "4c", 0, 0.2538, 0.25], ["Ca", "4a", 0, 0, 0], ["Zn", "4c", 0, 0.5349, 0.25], ["S", "4c", 0, 0.935, 0.25], ["S", "8f", 0, 0.3671, 0.5731]], "relaxed_in": "r²SCAN", "starting_structure": "a calculated one from the Open Quantum Materials Database"}, "values": {"electron_mass_mₑ": 0.48, "electron_masses_by_direction_mₑ": {"along a": 0.28, "along b": 0.63, "along c": 0.93}, "electron_density_of_states_mass_mₑ": 0.54, "effective_density_of_conduction_states_at_300_K_per_cm3": 9.9e+18, "conduction_bottom_at": "zone-boundary point k = (0, 1, 0)", "distance_to_the_next_conduction_band_eV": 0.35, "hole_mass_mₑ": 1.2, "hole_masses_by_direction_mₑ": {"along a": 0.98, "along c": 1.0, "along b": 1.8}, "hole_density_of_states_mass_mₑ": 1.9, "effective_density_of_valence_states_at_300_K_per_cm3": 6.3e+19, "valence_top_at": "Γ", "distance_to_the_next_valence_band_eV": 0.0}, "ground_state": {"method": "r²SCAN", "program": "dft", "energy_above_hull_meV_per_atom": 23, "magnetic_order": "none"}, "run_times": {"this_property": ["r²SCAN single point with band energies (12 atoms, 48 k-points, bands at 42 k-points): 15 s on 4 vCPUs (AMD EPYC).", "r²SCAN single point with band energies, 5 runs (12 atoms, 48 k-points): from 11 s (bands at 150 k-points) to 17 s (bands at 214 k-points) on 16 vCPUs (AMD EPYC), summing to 68 s.", "BoltzTraP2, band interpolation and Boltzmann transport (12 atoms, 7 bands, 616 irreducible k-points): 18 s on 4 vCPUs (Intel Xeon).", "Together these used 20 vCPU-minutes."]}}